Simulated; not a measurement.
{"formula": "Ba3Au3In8", "space_group": "Immm", "property": "relaxed structure and formation energy", "method": {"name": "r²SCAN", "program": "dft", "known_error": "On alloys and other crystals with few anions or none in our tests, it missed measured formation enthalpies by 0.05 eV per atom and volumes by 1.5% on average. Its competing phases and elements may have used any of our builds. Put on one zero, their energies agreed within 0.13 meV per atom in nine of ten, but about one magnetic run in fifty ended in another state."}, "notes": ["A learned potential took the relaxation's first steps, and DFT finished it. No distortion of lower symmetry was looked for, except any that an order of spins or orbitals brings, so the crystal may be unstable against one.", "The values with spin–orbit coupling rest on a further run, with no atom moved. All the others leave it out.", "The hull is built from a list of measured and predicted phases of these elements, in the same method. Most of those were relaxed by a learned potential and then loosely by DFT, which in a few left the potential's cell as it was.", "In our tests the cohesive energies of 22 transition metals missed by 0.4 eV per atom on average, and a compound carries its elements' errors in proportion.", "The states at the Fermi level are averaged over about 0.1 eV.", "A label such as Ba1 counts that element's sites, in the structure's order.", "The formation energy is relative to bcc Ba, fcc Au and tetragonal In.", "Our list of phases has no other structure of this formula, so none was compared."], "values": {"formation_energy_eV_per_atom": -0.546, "energy_above_hull_meV_per_atom": 83, "cohesive_energy_eV_per_atom": 3.09, "band_gap_eV": 0.0, "states_at_fermi_level_per_eV_per_atom": 0.42, "unenhanced_sommerfeld_coefficient_mJ_per_K2_per_mol_of_atoms": 0.99, "density_g_per_cm3": 8.14, "volume_Å3_per_atom": 28.0, "magnetic_order": "none", "formation_energy_with_spin_orbit_eV_per_atom": -0.55, "band_gap_with_spin_orbit_eV": 0.0, "states_at_fermi_level_with_spin_orbit_per_eV_per_atom": 0.43, "dimensions_of_bonding": 3, "is_polar": false, "nearest_neighbours_Å": {"Au–In": 2.78, "Ba–Au": 3.35, "Ba–In": 3.6}, "neighbours": {"Ba1": "12 In (4 at 3.66 and 8 at 3.77 Å) and 4 Au at 3.82 Å", "Ba2": "4 Au (2 at 3.35 and 2 at 3.70 Å) and 8 In (4 at 3.60 and 4 at 3.61 Å)", "Au1": "4 In at 3.00 Å and 4 Ba at 3.35 Å", "Au2": "6 In (2 at 2.78 and 4 at 2.95 Å), 4 Ba (2 at 3.70 and 2 at 3.82 Å) and 2 Au at 3.81 Å", "In1": "3 Au (2 at 2.95 and 1 at 3.00 Å), 4 In (1 at 3.01, 2 at 3.12 and 1 at 3.19 Å) and 3 Ba (2 at 3.60 and 1 at 3.66 Å)", "In2": "1 Au at 2.78 Å, 4 In (1 at 3.01, 1 at 3.09 and 2 at 3.12 Å) and 4 Ba (2 at 3.61 and 2 at 3.77 Å)"}, "lowest_mixture_of_other_formulas": [{"formula": "BaAuIn3", "space_group": "I4mm", "share_of_atoms": 0.893, "formation_energy_eV_per_atom": -0.616, "structure_is_by_analogy": true}, {"formula": "BaAu2", "space_group": "P6/mmm", "share_of_atoms": 0.054, "formation_energy_eV_per_atom": -0.816, "structure_is_from": "the Materials Project"}, {"formula": "BaIn2", "space_group": "Imma", "share_of_atoms": 0.054, "formation_energy_eV_per_atom": -0.655, "structure_is_from": "the Materials Project"}], "energy_above_that_mixture_meV_per_atom": 83}, "structure": {"cell": {"a": 4.901, "b": 11.681, "c": 13.698}, "sites": [["Ba", "2a", 0, 0, 0], ["Ba", "4i", 0, 0, 0.3336], ["Au", "2d", 0.5, 0, 0.5], ["Au", "4h", 0, 0.2493, 0.5], ["In", "8l", 0, 0.2822, 0.1166], ["In", "8l", 0, 0.3677, 0.3243]], "relaxed_in": "r²SCAN", "before_relaxation": {"source": "a calculated one from the Alexandria database", "space_group": "Immm", "cell": {"a": 4.957, "b": 11.708, "c": 13.895}, "sites": [["Ba", "2a", 0, 0, 0], ["Ba", "4i", 0, 0, 0.3315], ["Au", "2d", 0.5, 0, 0.5], ["Au", "4h", 0, 0.247, 0.5], ["In", "8l", 0, 0.2835, 0.1174], ["In", "8l", 0, 0.3677, 0.3253]]}}, "notes_on_the_results": {"notes": ["No moments survive from a start with parallel spins."]}, "run_times": {"relaxation_and_ground_state": ["The learned potential PET-MAD, first guess at the structure, which DFT may not use (14 atoms): 12 s on 4 vCPUs (AMD EPYC).", "r²SCAN single point, 3 runs (14 atoms): from 19 s (81 k-points, light settings) to 33 s (81 k-points, spin-polarised, light settings) on 4 vCPUs (Intel Xeon), summing to 75 s.", "r²SCAN single point (14 atoms, 288 k-points): 23 s on 16 vCPUs (Intel Xeon).", "r²SCAN relaxation, 2 runs (14 atoms): 27 s (96 k-points, 7 steps) and 62 s (288 k-points, 6 steps) on 16 vCPUs (Intel Xeon).", "r²SCAN single point with band energies (14 atoms, 135 k-points, bands at 114 k-points): 26 s on 16 vCPUs (Intel Xeon).", "r²SCAN single point with density of states (14 atoms, 81 k-points, 648-point k-mesh for the density of states): 43 s on 16 vCPUs (Intel Xeon).", "r²SCAN+SOC single point with density of states (14 atoms, 81 k-points, 648-point k-mesh for the density of states): 57 s on 16 vCPUs (Intel Xeon).", "Together these used 69 vCPU-minutes."]}}